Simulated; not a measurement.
{"formula": "LiC3O3N3H3Cl", "space_group": "R3m", "property": "electronic permittivity and Born charges", "method": {"name": "HSE06 perturbation theory, with the ions held, on the structure from r²SCAN+rVV10", "program": "dft", "known_error": "In our tests of HSE06 on 19 crystals without moments, the electronic permittivity was typically 2% from the measured one, and at worst 35% too low, but no tested crystal was molecular or hydrogen-bonded."}, "notes": ["The indices and the reflectance, at normal incidence, hold well below the gap and above the vibrations, and the polarisability is by Clausius and Mossotti's relation. A single permittivity is a mean over directions, and the single index and the reflectance follow from the mean electronic permittivity. The principal indices are listed lowest first, and the birefringence is their spread.", "Tensors have x along a and y in the plane of a and b, and a Born tensor is that of the atom at its site's listed position, with a row for each direction of the field.", "The structure's stability wasn't tested in HSE06.", "The remaining notes are on the crystal's structure and ground state.", "The gap in r²SCAN+rVV10 is typically 20 to 30% too narrow, by our tests."], "structure": {"cell": {"a": 7.701, "c": 9.199}, "sites": [["Li", "3a", 0, 0, 0], ["C", "9b", 0.105, 0.895, 0.6066], ["O", "9b", 0.1966, 0.8034, 0.606], ["N", "9b", 0.2333, 0.7667, 0.2733], ["H", "9b", 0.1559, 0.8441, 0.2709], ["Cl", "3a", 0, 0, 0.2577]], "relaxed_in": "r²SCAN+rVV10", "starting_structure": "a measured one from the Crystallography Open Database"}, "values": {"electronic_permittivity": 2.52, "refractive_index": 1.59, "principal_refractive_indices": [1.404, 1.674, 1.674], "birefringence": 0.27, "reflectance_below_the_gap": 0.052, "electronic_polarisability_Å3_per_formula_unit": 12.7, "electronic_permittivity_tensor": [[2.8, 0, 0], [0, 2.8, 0], [0, 0, 1.97]], "born_charges_e": [{"site": "Li", "mean": 1.3, "tensor": [[1.39, 0, 0], [0, 1.39, 0], [0, 0, 1.12]]}, {"site": "C", "mean": 2.06, "tensor": [[2.94, -0.29, 0.01], [-0.29, 2.61, -0.01], [0.07, -0.04, 0.62]]}, {"site": "O", "mean": -1.38, "tensor": [[-2.19, 0.76, -0.04], [0.76, -1.32, 0.02], [-0.07, 0.04, -0.62]]}, {"site": "N", "mean": -1.35, "tensor": [[-1.65, -0.32, 0.06], [-0.32, -2.02, -0.04], [-0.01, 0.01, -0.36]]}, {"site": "H", "mean": 0.63, "tensor": [[1.15, -0.62, 0], [-0.62, 0.44, 0], [0.03, -0.02, 0.3]]}, {"site": "Cl", "mean": -1.18, "tensor": [[-1.33, 0, 0], [0, -1.33, 0], [0, 0, -0.89]]}]}, "ground_state": {"method": "r²SCAN+rVV10", "program": "dft", "energy_above_hull_meV_per_atom": 0, "magnetic_order": "none"}, "run_times": {"this_property": ["HSE06 single point (14 atoms, 3×3×3 k-mesh): 9 s on 16 vCPUs (AMD EPYC).", "HSE06 DFPT permittivity and Born charges with their ground state (14 atoms, 3×3×3 k-mesh, further k-points of its own for the field's response): 33 s on 16 vCPUs (AMD EPYC).", "Together these used 11 vCPU-minutes."]}}